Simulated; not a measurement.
{"material": "amorphous Hf₅₀Si₂₉La₂₁ oxide", "nominal_atomic_percent": {"Hf": 17.27, "La": 7.25, "O": 65.46, "Si": 10.02}, "how_its_cells_were_made": "The learned potential PET-MAD-S 1.6 cooled 6 melts of about 100 atoms (starting temperature 4100 to 4500 K) at 89 to 99 K/ps, with its pressure corrected to DFT's, to 45% of their starting temperature, and then to 300 K in a few ps. VASP, in r²SCAN+rVV10 without spin, then relaxed each glass's atoms and volume at 0 K. Springs kept the hot anions from pairing. So fast a quench leaves more disorder than a real glass has, and the composition may really crystallise or unmix.", "cell": "Number 2 of 6. One cell's values scatter about the glass's.", "atoms_in_the_cell": {"Hf": 17, "La": 6, "O": 63, "Si": 10}, "structure": {"method": "A learned potential's quench, last relaxed in r²SCAN+rVV10 by our DFT code.", "cubic_cell_side_angstrom": 10.9, "positions_angstrom": {"Hf": [[6.75, 2.14, 7.44], [0.64, 8.61, 2.55], [0.85, 3.79, 9.67], [9.78, 8.87, 7.91], [0.43, 7.19, 5.37], [5.37, 4.65, 6.87], [9.0, 0.45, 2.32], [1.37, 10.61, 5.99], [7.76, 3.13, 4.12], [9.63, 4.21, 6.94], [3.96, 0.88, 7.72], [4.52, 8.42, 6.4], [4.01, 6.47, 1.63], [7.83, 5.53, 9.17], [8.51, 8.55, 0.07], [7.68, 3.15, 1.17], [7.53, 7.18, 5.74]], "La": [[1.95, 3.52, 6.23], [5.91, 0.24, 0.17], [2.38, 9.18, 9.33], [6.25, 10.74, 4.39], [9.46, 1.15, 9.28], [10.83, 4.48, 2.89]], "O": [[1.52, 2.84, 3.85], [5.97, 6.25, 1.75], [8.31, 6.95, 1.18], [5.53, 0.61, 6.56], [10.59, 7.05, 3.53], [4.47, 2.86, 7.46], [5.68, 2.64, 0.84], [0.32, 5.04, 0.46], [6.5, 8.86, 5.9], [6.53, 8.85, 10.31], [4.65, 8.27, 8.43], [7.49, 6.83, 3.85], [8.3, 1.39, 0.5], [8.14, 5.62, 7.06], [1.35, 10.86, 10.41], [9.52, 9.8, 9.7], [5.61, 6.59, 6.4], [6.1, 6.37, 9.57], [2.88, 7.21, 5.93], [9.5, 3.99, 4.97], [1.2, 6.93, 9.76], [4.16, 7.72, 10.87], [10.25, 5.31, 8.82], [3.86, 4.5, 1.56], [1.63, 5.62, 4.41], [1.01, 9.01, 4.72], [2.58, 9.07, 2.35], [8.7, 10.44, 4.24], [9.35, 2.54, 2.62], [8.31, 4.78, 2.51], [4.17, 9.4, 4.59], [3.8, 4.76, 5.49], [8.26, 4.21, 10.57], [3.13, 9.88, 7.05], [2.07, 1.55, 1.55], [6.16, 3.82, 2.96], [6.56, 3.66, 5.7], [2.33, 1.35, 6.62], [8.66, 7.49, 9.09], [1.97, 5.03, 8.42], [1.87, 6.78, 1.52], [4.03, 2.35, 3.07], [8.84, 10.45, 7.01], [0.5, 10.13, 7.68], [4.78, 10.57, 2.38], [2.37, 2.48, 9.95], [2.56, 0.37, 3.86], [0.21, 2.99, 7.95], [3.98, 6.7, 3.59], [0.61, 7.65, 7.59], [10.66, 7.9, 0.74], [7.19, 1.48, 3.01], [8.63, 2.74, 7.76], [9.42, 7.84, 6.08], [0.35, 5.48, 6.6], [7.96, 1.54, 5.59], [6.51, 4.06, 8.39], [10.65, 0.82, 5.5], [0.08, 2.25, 10.84], [6.92, 1.07, 9.04], [4.09, 0.04, 9.5], [7.9, 9.92, 1.42], [10.68, 10.32, 2.23]], "Si": [[4.88, 3.35, 2.09], [0.72, 6.14, 8.25], [2.49, 1.83, 3.08], [1.55, 1.45, 0.03], [5.4, 7.79, 9.8], [3.52, 10.02, 3.22], [0.73, 6.62, 0.37], [3.15, 6.07, 4.79], [9.11, 0.34, 5.6], [7.48, 6.21, 2.34]]}}, "density": {"method": "The volume that VASP's r²SCAN+rVV10 gave after the learned potential's quench.", "known_error": "It was 4% from the measured density (root mean square) in 45 oxide glasses and dense films.", "g_per_cm3": 6.61}, "thermal_conductivity": {"method": "Calculated by the harmonic theory of Allen and Feldman, in r²SCAN+rVV10 without spin, by our plane-wave PAW DFT code. That relaxed the cell's atoms again at its volume, to 0.003 eV/Å, and found its force constants by perturbation theory, at 500 eV and Γ. They were interpolated to 4×4×4 wavevectors, with the long-ranged forces of the Born charges. A mode's diffusivity sums its couplings to the others by the heat flux, and we gave that sum's delta function a Gaussian's standard deviation of 1.2 meV, which is four spacings of the lower half of the modes. The modes have Bose–Einstein statistics, and the structure is frozen at every temperature. Anharmonicity, the long free paths of sound waves, any electrons' heat and a film's interfaces are left out.", "known_error": "It usually reads low, and it failed its check on films. For about 55 bulk oxide glasses at room temperature, it gave a median 0.8 of the measured value, and 0.65 to 1.1 for eight in ten. About a quarter of those were measured as diffusivities, which we multiplied by our own heat capacities. For 19 oxide and nitride films the median was 0.8 too, but that range was 0.5 to 1.6, and it predicted the changes between one laboratory's films no better than assuming none. In–Zn and In–Ga–Zn oxides read 0.45 to 0.75, and no oxide of Hf or Zr could be checked. Other temperatures are nearly unchecked, and the cold values can be much lower still, as Si₃N₄'s was at 100 K.", "at_300_k_w_per_m_k": 0.672, "along_x_y_and_z_at_300_k_w_per_m_k": [0.618, 0.733, 0.664], "by_temperature_w_per_m_k": {"100 K": 0.355, "150 K": 0.475, "200 K": 0.562, "250 K": 0.626, "300 K": 0.672, "400 K": 0.731, "500 K": 0.765, "600 K": 0.786}}, "dielectric_response": {"method": "Perturbation theory in r²SCAN+rVV10 by our DFT code, on a shifted 2×2×2 mesh, with the ions' part from the harmonic modes at Γ. One soft mode can dominate that part in a cell.", "known_error": "These weren't themselves checked against measurements. In 356 oxide cells both constants were a median 2% above those of a method in VASP, whose static constant erred by about 25% against measured oxides. That one was 1.6 to 1.8 times too high for five of nine films with much La or Zr, and only 0.4 to 0.6 of the four highest measured constants, those of Nb₂O₅, SrTa₂O₆, LaLuO₃ and a bismuth borate.", "electronic_dielectric_constant": 3.62, "static_dielectric_constant": 15.7, "mean_born_charges_e": {"Hf": 4.73, "La": 4.21, "O": -2.23, "Si": 3.47}}, "run_times": ["r²SCAN+rVV10 relaxation, perturbation theory with a field and Allen–Feldman sums in our DFT code (96 atoms): 647 s on 16 vCPUs (AMD EPYC)."]}